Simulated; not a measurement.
{"formula": "Ti8V2Fe", "space_group": "C2/m", "property": "magnetic ground state among collinear orders", "method": {"name": "r²SCAN", "program": "dft", "known_error": "On metals of V to Ni other than oxides and halides in our tests, it told rightly whether a magnet has a net moment or is an antiferromagnet in 82 of 96, made strong magnets' net moments 14% too large on average, and gave moments to 13 of 22 that have no magnetic order. Its competing phases and elements may have used any of our builds. Put on one zero, their energies agreed within 0.13 meV per atom in nine of ten, but about one magnetic run in fifty ended in another state."}, "notes": ["The moments are spins alone, and a site's is that within a sphere whose radius is about 0.4 of its atom's shortest bond.", "A label such as Ti1 counts that element's sites, in the structure's order.", "The polarisation is averaged over about 0.1 eV.", "Moments that are too large can reverse the polarisation's sign, as they do in iron.", "r²SCAN puts the magnetic metals Cr, Fe and Co too low in energy beside many of their compounds, so one that has been made can seem unstable, most of all where that element is among its competing phases.", "In our tests r²SCAN made most magnetic metals' net moments too large, a few by over half. A weak moment can be several times too large, and even a large one may not be real."], "caution": "Some of these results are doubtful; see the notes after them.", "values": {"magnetic_order": "ferrimagnetic", "kind_of_order_is_decided_in_this_method": true, "net_moment_μB_per_formula_unit": 0.75, "magnetisation_T": 0.049, "site_moments_μB": {"Ti1": 0.61, "Ti2": 0.49, "Ti3": 0.5, "Ti4": 0.73, "V": -1.87, "Fe": -1.34}, "spin_polarisation_at_fermi_level_percent": 23, "list_of_orders": [{"order": "the ground state's order (spins opposed in all of the Fe–Ti1 pairs at 2.49 Å, all of the Fe–Ti4 pairs at 2.69 Å, all of the Ti1–V pairs at 2.79 Å, all of the Ti4–V pairs at 2.83 Å and all of the Ti1–V pairs at 2.95 Å)", "energy_meV_per_magnetic_atom": 0}, {"order": "spins opposed in all of the Fe–Ti4 pairs at 2.69 Å and all of the Ti4–V pairs at 2.83 Å (0.5 μB on only half of the Ti)", "energy_meV_per_magnetic_atom": 98}, {"order": "spins opposed in all of the Fe–Ti1 pairs at 2.49 Å, all of the Fe–Ti4 pairs at 2.69 Å, all of the Ti1–V pairs at 2.79 Å, none of the Ti4–V pairs at 2.83 Å and none of the Ti1–V pairs at 2.95 Å", "energy_meV_per_magnetic_atom": 101}]}, "structure": {"cell": {"a": 14.409, "b": 4.404, "c": 5.921, "beta": 106.73}, "sites": [["Ti", "4i", 0.1047, 0, 0.4163], ["Ti", "4i", 0.1517, 0, 0.9102], ["Ti", "4i", 0.3244, 0, 0.7954], ["Ti", "4i", 0.4796, 0, 0.241], ["V", "4i", 0.2978, 0, 0.3363], ["Fe", "2a", 0, 0, 0]], "relaxed_in": "r²SCAN", "starting_structure": "a calculated one from the Alexandria database"}, "ground_state": {"method": "r²SCAN", "program": "dft", "energy_above_hull_meV_per_atom": 80}, "notes_on_the_results": {"notes": ["By their coarse meshes of k-points, the list's energies can be several meV off.", "This is the lowest state found from 35 collinear starts. The list's distances and energies, per V or Fe atom, are from rougher runs with fewer k-points, on the structure relaxed from parallel spins. Some spins of a parallel start turned over by themselves, so there is no relaxed parallel state to compare with. The list leaves out further states, from +121 up."]}}